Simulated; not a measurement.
{"material": "Bi(0001) on ZrC(001) (rock salt structure)", "family": "metal films on conducting carbides and nitrides", "design": {"metal": "Bi(0001)", "substrate": "ZrC(001)"}, "interface": "Bi(0001) on ZrC(001) (rock salt structure)", "metal_structure": "α-arsenic", "model": "A clean film on a clean face, at 0 K. It is strained to a common cell with at least six of its atoms to a layer, and never to a smaller one or a multiple of that, even where the two lattices match, so it usually meets the face at many different sites. The work of adhesion is the work to part them, or twice the metal's surface energy if that is less. The contact angle follows from it by the Young–Dupré equation.", "method": "r²SCAN+rVV10 with PAW at 450 eV, in the DFT code. The learned potential PET-MAD searched for the face's reconstruction and the film's placing, and DFT relaxed the lowest that it found, with the ceramic's lower half held and the film's outer layers rigid. There is no dipole correction. Each material's crystal and surface energy, and an insulator's band edges, were calculated once beforehand, and aren't among this design's timed runs.", "check_against_measurements": {"summary": "The work of adhesion was compared with published wetting, mostly read at second hand (Samsonov 1980, Xiao 1996, Nicholas 1998, Frage 2002, and others). Nearly all is of liquid drops, whose works were divided by 0.78, the median ratio of the liquids' measured tensions to the calculated surface energies. Only six pairs on these crystals were scored, too few for a verdict. Changes between Ag, Cu, Co and Ni on TiN were 0.89 J/m² off, against 1.68 for predicting none. The one change of substrate was 2.7 J/m² off, against a single doubtful angle for Co on ZrN, so the least change is supported only for a change of metal. On TiN and TiC, Ag, Cu, Co and Sn came out 0.5 to 1.2 J/m² too high. Pairs that reacted in the laboratory or were disputed were left out, though some are allowed here, such as Co on TiC. The angle was not scored, and the height is unchecked. Those six are all on the rock salt structure. Two that were found later, Cu on Mo₂C and Ag on Ti₂SnC, were missed by 0.1 and 0.2 J/m². The second was calculated to wet fully, so its value is just twice silver's surface energy. The other structures are unchecked, as are films of Sb, Bi and compounds.", "properties": {"work of adhesion": {"bar": "missed, with an error in a change of 1.30 J/m² where at most 0.45 was allowed, on 4 independent changes where 8 were needed", "least_change_taken_as_resolved": "1.5 J/m²"}}}, "warnings": ["There is no spin–orbit coupling, which weakens the bonds of metallic bismuth, and lowers the conduction edge of a compound of lead or bismuth."], "work_of_adhesion_J_per_m2": 0.62, "work_to_part_J_per_m2": 0.66, "work_to_part_before_sides_relax_J_per_m2": 0.72, "work_to_part_by_PET_MAD_J_per_m2": 0.47, "given_back_as_sides_relax_J_per_m2": {"film": 0.05, "ceramic": 0.01}, "contact_angle_degrees": 0, "metal_surface_energy_J_per_m2": 0.31, "ceramic_surface_energy_mean_of_both_faces_J_per_m2": 2.0, "first_layer_above_highest_ceramic_atom_angstrom": 2.89, "first_layer_to_nearest_ceramic_atom": {"Bi–Zr": {"least_angstrom": 3.18, "mean_angstrom": 3.25, "film_atoms": 7, "film_atoms_near_the_least": 7, "near_means_within_angstrom": 0.35}, "Bi–C": {"least_angstrom": 2.57, "mean_angstrom": 3.23, "film_atoms": 7, "film_atoms_near_the_least": 2, "near_means_within_angstrom": 0.35}}, "in_the_top_angstrom_of_a_cell_of_the_bare_face": "1 C and 1 Zr", "area_angstrom2": 121.6, "film_principal_strains": [0.0403, -0.0561], "angle_as_laid_between_film_shortest_in_plane_bond_and_face_shortest_repeat_degrees": 12.5, "k_mesh": [5, 1, 1], "crystals": ["Bi is indexed in R-3m, with a = 4.521 Å, c = 12.034 Å, as DFT relaxed it. It started from the Crystallography Open Database's entry 9009658, which PET-MAD relaxed first."], "structure_relaxed_by_PET_MAD": {"cell_angstrom": [[3.326, 3.326, 0.0], [-19.953, 16.628, 0.0], [0.0, 0.0, 30.825]], "elements": ["Zr", "Zr", "Zr", "Zr", "Zr", "Zr", "Zr", "Zr", "Zr", "Zr", "Zr", "C", "C", "C", "C", "C", "C", "C", "C", "C", "C", "C", "Zr", "Zr", "Zr", "Zr", "Zr", "Zr", "Zr", "Zr", "Zr", "Zr", "Zr", "C", "C", "C", "C", "C", "C", "C", "C", "C", "C", "C", "Zr", "Zr", "Zr", "Zr", "Zr", "Zr", "Zr", "Zr", "Zr", "Zr", "Zr", "C", "C", "C", "C", "C", "C", "C", "C", "C", "C", "C", "Zr", "Zr", "Zr", "Zr", "Zr", "Zr", "Zr", "Zr", "Zr", "Zr", "Zr", "C", "C", "C", "C", "C", "C", "C", "C", "C", "C", "C", "Bi", "Bi", "Bi", "Bi", "Bi", "Bi", "Bi", "Bi", "Bi", "Bi", "Bi", "Bi", "Bi", "Bi", "Bi", "Bi", "Bi", "Bi", "Bi", "Bi", "Bi", "Bi", "Bi", "Bi", "Bi", "Bi", "Bi", "Bi", "Bi", "Bi", "Bi", "Bi", "Bi", "Bi", "Bi", "Bi", "Bi", "Bi", "Bi", "Bi", "Bi", "Bi"], "positions_angstrom": [[-14.965, 18.29, 5.564], [-11.639, 14.965, 5.564], [-14.965, 14.965, 5.564], [-8.314, 11.639, 5.564], [-11.639, 11.639, 5.564], [-4.988, 8.314, 5.564], [-8.314, 8.314, 5.564], [-1.663, 4.988, 5.564], [-4.988, 4.988, 5.564], [1.663, 1.663, 5.564], [-1.663, 1.663, 5.564], [-16.627, 16.627, 5.5], [-13.302, 13.301, 5.5], [-13.302, 16.627, 5.5], [-9.976, 9.976, 5.5], [-9.976, 13.301, 5.5], [-6.651, 6.65, 5.5], [-6.651, 9.976, 5.5], [-3.325, 3.324, 5.5], [-3.325, 6.65, 5.5], [-16.627, 19.952, 5.5], [0.0, 3.324, 5.5], [-16.628, 16.628, 7.834], [-13.302, 13.302, 7.834], [-13.302, 16.628, 7.834], [-9.977, 9.977, 7.834], [-9.977, 13.302, 7.834], [-6.651, 6.651, 7.834], [-6.651, 9.977, 7.834], [-3.326, 3.326, 7.834], [-3.326, 6.651, 7.834], [0.0, 0.0, 7.834], [0.0, 3.326, 7.834], [-14.965, 18.29, 7.834], [-11.639, 14.965, 7.834], [-14.965, 14.965, 7.834], [-8.314, 11.639, 7.834], [-11.639, 11.639, 7.834], [-4.988, 8.314, 7.834], [-8.314, 8.314, 7.834], [-1.663, 4.988, 7.834], [-4.988, 4.988, 7.834], [1.663, 1.663, 7.834], [-1.663, 1.663, 7.834], [-14.96, 18.288, 10.177], [-11.634, 14.962, 10.167], [-14.957, 14.959, 10.168], [-8.316, 11.644, 10.166], [-11.644, 11.646, 10.166], [-4.981, 8.31, 10.174], [-8.309, 8.312, 10.16], [-1.668, 4.995, 10.164], [-4.981, 4.984, 10.167], [1.665, 1.663, 10.164], [-1.666, 1.668, 10.17], [-16.63, 16.629, 10.226], [-13.3, 13.299, 10.2], [-13.302, 16.626, 10.199], [-9.972, 9.971, 10.208], [-9.975, 13.299, 10.2], [-6.652, 6.652, 10.216], [-6.647, 9.972, 10.216], [-3.327, 3.325, 10.198], [-3.323, 6.647, 10.2], [0.001, -0.003, 10.221], [0.004, 3.32, 10.21], [-16.602, 16.603, 12.483], [-13.294, 13.296, 12.492], [-13.28, 16.607, 12.462], [-9.997, 9.998, 12.45], [-9.976, 13.303, 12.475], [-6.616, 6.618, 12.469], [-6.649, 9.977, 12.462], [-3.327, 3.329, 12.484], [-3.318, 6.644, 12.488], [-16.634, 19.961, 12.468], [-0.032, 3.36, 12.449], [-14.974, 18.303, 12.509], [-11.634, 14.961, 12.5], [-14.962, 14.964, 12.499], [-8.298, 11.628, 12.477], [-11.631, 11.632, 12.499], [-4.991, 8.32, 12.492], [-8.324, 8.33, 12.556], [-1.662, 4.989, 12.503], [-4.985, 4.986, 12.504], [1.671, 1.658, 12.58], [-1.657, 1.66, 12.49], [-19.511, 22.789, 15.631], [-15.248, 21.862, 15.104], [-14.198, 17.486, 15.319], [-10.028, 16.631, 15.705], [-9.202, 12.478, 15.521], [-4.747, 11.352, 15.052], [-20.42, 27.02, 15.638], [-18.624, 25.229, 17.281], [-17.628, 20.922, 17.012], [-13.448, 20.062, 16.784], [-12.529, 15.81, 17.274], [-8.21, 14.816, 17.274], [-7.259, 10.532, 16.712], [-22.968, 26.245, 17.159], [-20.99, 24.264, 19.701], [-16.715, 23.314, 19.701], [-15.764, 19.038, 19.701], [-11.489, 18.088, 19.701], [-10.539, 13.813, 19.701], [-6.263, 12.862, 19.701], [-5.313, 8.587, 19.701], [-19.248, 22.522, 21.314], [-14.973, 21.572, 21.314], [-14.023, 17.296, 21.314], [-9.747, 16.346, 21.314], [-8.797, 12.071, 21.314], [-4.521, 11.12, 21.314], [-20.198, 26.798, 21.314], [-18.457, 25.056, 23.712], [-17.506, 20.78, 23.712], [-13.231, 19.83, 23.712], [-12.281, 15.555, 23.712], [-8.005, 14.604, 23.712], [-7.055, 10.329, 23.712], [-22.732, 26.006, 23.712], [-20.99, 24.264, 25.325], [-16.715, 23.314, 25.325], [-15.764, 19.038, 25.325], [-11.489, 18.088, 25.325], [-10.539, 13.813, 25.325], [-6.263, 12.862, 25.325], [-5.313, 8.587, 25.325]]}, "structure_relaxed_by_DFT": {"cell_angstrom": [[3.326, 3.326, 0.0], [-19.953, 16.628, 0.0], [0.0, 0.0, 30.825]], "elements": ["Zr", "Zr", "Zr", "Zr", "Zr", "Zr", "Zr", "Zr", "Zr", "Zr", "Zr", "C", "C", "C", "C", "C", "C", "C", "C", "C", "C", "C", "Zr", "Zr", "Zr", "Zr", "Zr", "Zr", "Zr", "Zr", "Zr", "Zr", "Zr", "C", "C", "C", "C", "C", "C", "C", "C", "C", "C", "C", "Zr", "Zr", "Zr", "Zr", "Zr", "Zr", "Zr", "Zr", "Zr", "Zr", "Zr", "C", "C", "C", "C", "C", "C", "C", "C", "C", "C", "C", "Zr", "Zr", "Zr", "Zr", "Zr", "Zr", "Zr", "Zr", "Zr", "Zr", "Zr", "C", "C", "C", "C", "C", "C", "C", "C", "C", "C", "C", "Bi", "Bi", "Bi", "Bi", "Bi", "Bi", "Bi", "Bi", "Bi", "Bi", "Bi", "Bi", "Bi", "Bi", "Bi", "Bi", "Bi", "Bi", "Bi", "Bi", "Bi", "Bi", "Bi", "Bi", "Bi", "Bi", "Bi", "Bi", "Bi", "Bi", "Bi", "Bi", "Bi", "Bi", "Bi", "Bi", "Bi", "Bi", "Bi", "Bi", "Bi", "Bi"], "positions_angstrom": [[-14.965, 18.29, 5.564], [-11.639, 14.965, 5.564], [-14.965, 14.965, 5.564], [-8.314, 11.639, 5.564], [-11.639, 11.639, 5.564], [-4.988, 8.314, 5.564], [-8.314, 8.314, 5.564], [-1.663, 4.988, 5.564], [-4.988, 4.988, 5.564], [1.663, 1.663, 5.564], [-1.663, 1.663, 5.564], [-16.627, 16.627, 5.5], [-13.302, 13.301, 5.5], [-13.302, 16.627, 5.5], [-9.976, 9.976, 5.5], [-9.976, 13.301, 5.5], [-6.651, 6.65, 5.5], [-6.651, 9.976, 5.5], [-3.325, 3.324, 5.5], [-3.325, 6.65, 5.5], [-16.627, 19.952, 5.5], [0.0, 3.324, 5.5], [-16.628, 16.628, 7.834], [-13.302, 13.302, 7.834], [-13.302, 16.628, 7.834], [-9.977, 9.977, 7.834], [-9.977, 13.302, 7.834], [-6.651, 6.651, 7.834], [-6.651, 9.977, 7.834], [-3.326, 3.326, 7.834], [-3.326, 6.651, 7.834], [0.0, 0.0, 7.834], [0.0, 3.326, 7.834], [-14.965, 18.29, 7.834], [-11.639, 14.965, 7.834], [-14.965, 14.965, 7.834], [-8.314, 11.639, 7.834], [-11.639, 11.639, 7.834], [-4.988, 8.314, 7.834], [-8.314, 8.314, 7.834], [-1.663, 4.988, 7.834], [-4.988, 4.988, 7.834], [1.663, 1.663, 7.834], [-1.663, 1.663, 7.834], [-14.96, 18.286, 10.17], [-11.638, 14.964, 10.169], [-14.96, 14.961, 10.17], [-8.319, 11.645, 10.169], [-11.645, 11.646, 10.17], [-4.984, 8.31, 10.173], [-8.312, 8.312, 10.16], [-1.667, 4.993, 10.169], [-4.981, 4.982, 10.168], [1.66, 1.665, 10.162], [-1.667, 1.667, 10.174], [-16.628, 16.628, 10.209], [-13.301, 13.3, 10.187], [-13.304, 16.629, 10.193], [-9.975, 9.975, 10.209], [-9.976, 13.301, 10.194], [-6.655, 6.655, 10.207], [-6.65, 9.975, 10.213], [-3.327, 3.326, 10.19], [-3.325, 6.65, 10.187], [-0.0, 0.0, 10.206], [0.002, 3.323, 10.207], [-16.619, 16.618, 12.467], [-13.303, 13.303, 12.479], [-13.293, 16.618, 12.467], [-9.993, 9.992, 12.457], [-9.986, 13.311, 12.468], [-6.626, 6.626, 12.463], [-6.652, 9.977, 12.459], [-3.329, 3.329, 12.48], [-3.32, 6.647, 12.474], [-16.625, 19.95, 12.457], [-0.021, 3.346, 12.461], [-14.981, 18.306, 12.503], [-11.642, 14.966, 12.504], [-14.965, 14.964, 12.508], [-8.31, 11.638, 12.513], [-11.638, 11.637, 12.507], [-4.987, 8.313, 12.506], [-8.328, 8.33, 12.557], [-1.661, 4.985, 12.506], [-4.99, 4.989, 12.506], [1.673, 1.654, 12.55], [-1.666, 1.666, 12.5], [-19.448, 22.723, 15.655], [-15.25, 21.868, 15.154], [-14.14, 17.426, 15.42], [-9.937, 16.542, 15.698], [-9.107, 12.381, 15.475], [-4.726, 11.334, 15.094], [-20.35, 26.947, 15.62], [-18.573, 25.172, 17.287], [-17.584, 20.874, 17.107], [-13.43, 20.04, 16.844], [-12.426, 15.701, 17.272], [-8.123, 14.724, 17.242], [-7.202, 10.48, 16.802], [-22.908, 26.174, 17.087], [-21.011, 24.29, 19.626], [-16.736, 23.34, 19.626], [-15.786, 19.064, 19.626], [-11.51, 18.114, 19.626], [-10.56, 13.838, 19.626], [-6.284, 12.888, 19.626], [-5.334, 8.613, 19.626], [-19.27, 22.548, 21.238], [-14.994, 21.598, 21.238], [-14.044, 17.322, 21.238], [-9.768, 16.372, 21.238], [-8.818, 12.097, 21.238], [-4.542, 11.146, 21.238], [-20.22, 26.824, 21.238], [-18.478, 25.082, 23.637], [-17.528, 20.806, 23.637], [-13.252, 19.856, 23.637], [-12.302, 15.58, 23.637], [-8.026, 14.63, 23.637], [-7.076, 10.355, 23.637], [-22.753, 26.032, 23.637], [-21.011, 24.29, 25.25], [-16.736, 23.34, 25.25], [-15.786, 19.064, 25.25], [-11.51, 18.114, 25.25], [-10.56, 13.838, 25.25], [-6.284, 12.888, 25.25], [-5.334, 8.613, 25.25]]}, "work_of_adhesion_is_capped": "The calculated work to part is larger than the metal's own work of cohesion, so the work of adhesion is the latter. The work to part is the interface's, and a margin of under about 0.1 J/m² doesn't settle which would break first.", "run_times": ["search of a film's placings with PET-MAD (130 atoms): 87 s on 16 vCPUs (AMD EPYC).", "r²SCAN+rVV10 relaxation of a slab, 5 runs (42 to 130 atoms): 77 to 193 s each on 16 vCPUs (AMD EPYC)."]}